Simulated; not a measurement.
{"fragment": "N2H4", "formula": "H4N2", "covered_by": "Br*, 6 in the cell, or 5.3 a nm²", "face": "Mo(110)", "about": "Part of a network of reactions for the thermal atomic layer deposition of Mo on itself. The slab was cut from the crystal at rev-vdW-DF2's lattice (a = 3.149 Å), and is 6.7 Å thick, with its lowest 50% of atoms held. In rev-vdW-DF2's tests of this slab with Cl, CO and an adatom, a finer k-mesh than the energies' moved an energy of adsorption by up to 0.03 eV (1.5%), a wider cell (where the site was the same) by 0.02 eV (0.8%), and more held layers by 0.02 eV (0.9%), where the percentages are of those energies' mean size. ", "method": "Plane-wave PAW DFT in our DFT code. rev-vdW-DF2 made the structures and vibrations, from starts that learned potentials proposed, and r²SCAN+rVV10, optB88-vdW and RPBE are single points on those structures. optB88-vdW is close kin to rev-vdW-DF2, so their agreement shows little. RPBE has no dispersion, so it binds large fragments too weakly, to the slab and to each other. A star marks what is adsorbed. Energies are electronic, with no zero-point energy unless they say so. PET-MAD ran with D3 dispersion. The slab is Mo64, with its lowest 32 atoms held, in a cell of 1.12 nm² by 22.5 Å, with a dipole correction. Its k-mesh is 2×2 shifted for structures and 3×3 for energies, which are extrapolated from a Gaussian smearing of 0.2 eV. Each energy had a search for lower electronic states. rev-vdW-DF2's also tested for a magnet, and the other methods have spin only where it found one. In a bond or a structure the slab's atoms are marked (s) and the layer's (l), and z is from the slab's highest atom under the layer alone. Atoms count as bonded within 1.22 times the sum of their covalent radii plus 0.1 Å, and hollows of different stacking aren't told apart. Wavenumbers are with the slab held still, so by the reduced mass the stretch of a bond to one of its atoms is too low, by up to about half where that atom is much the lighter. The layer is held still too, so the stretch of a heavy atom's bond to one of its light atoms can be several times too low. The layer's copies are spectators, and whatever the equation names is added to them. Every structure has that same count, which stay whole on the slab but are arranged anew, and its energy is taken against the layer alone, as its own search arranged it, which needn't be the lowest way. What is added can squeeze the spectators into the rest of a small cell, which can cost more than on a wide face at this coverage. Only a metal atom that is added, bare or in a complex, may bond to spectators, and not if one of its ligands is their like. Any other bond to one counts as another species, and so as another step. Whether such a layer would form, or last at a process's temperature, isn't tested here.", "the_layer_alone_in_rev-vdW-DF2": {"copies_by_their_bonds": {"Br to 3 Mo": 6}}, "known_errors": ["Against 9 binding energies of H, O and small molecules on Ru, Rh and Ir, derived from measurements, the mean absolute error was 0.33 eV (29% of the mean size) in rev-vdW-DF2, 0.49 (43%) in r²SCAN+rVV10, 0.33 (29%) in optB88-vdW and 0.29 (25%) in RPBE. In rev-vdW-DF2, all of them were too strong. RPBE's error is mostly that of NH₃ and two alkanes, which it binds too weakly or not at all. In rev-vdW-DF2, 7 differences between them of over 0.2 eV (0.61 on average) were 25% off, and 100% had the right sign. So rev-vdW-DF2 missed our pass mark (0.2 eV and 25%, with differences under 50% off and 85% right in sign). Trends between faces are barely tested. No measured case had a halogen, a precursor or a large ligand, or was on Mo or a compound.", "That check is of clean faces. Among spectators only two values were checked, water's binding among O on Ru and CO's barrier to burning among O on Rh (with 0.44 of a layer, against the measured 0.5), and the mean absolute error was 0.18 eV (20% of the mean size) in rev-vdW-DF2, 0.33 (37%) in r²SCAN+rVV10, 0.18 (21%) in optB88-vdW and 0.27 (30%) in RPBE. These are too few for a pass.", "A lower arrangement may exist. A fragment that is no step's reactant has seldom had such a start.", "Of 161 random states and tops on covered faces, a search twice as long from another seed found one lower by over 0.1 eV for 29 (18%), by 1.12 eV at most, and only a higher one for 25. It found one for 1 of the 2 that had none.", "In 14 random cases with no spin in the narrower cells, VASP's r²SCAN+rVV10 gave the saddles' heights over their two ends within 0.008 eV of this program's on average (1.0% of their mean size), and 0.04 eV at worst."], "search": "The learned potential PET-MAD relaxed 72 starts, and then 32 changes to the lowest. Another learned potential relaxed the lowest again. DFT relaxed 5 of the proposed structures.", "reaction": "N2H4(g) → N2H4*", "its_energy_eV": {"covered": {"rev-vdW-DF2": -1.36, "r²SCAN+rVV10": -1.49, "optB88-vdW": -1.4, "RPBE": -0.35, "range": "1.14 eV, 99% of their mean size (0.13 eV without RPBE)", "signs": "agree"}, "clean": {"rev-vdW-DF2": -1.73, "r²SCAN+rVV10": -1.88, "optB88-vdW": -1.71, "RPBE": -0.91}}, "rise_from_the_clean_face_eV": {"rev-vdW-DF2": 0.37, "r²SCAN+rVV10": 0.39, "optB88-vdW": 0.32, "RPBE": 0.56, "range": "0.24 eV, 59% of their mean size (0.07 eV without RPBE)", "signs": "agree"}, "in_rev-vdW-DF2": {"bonded": "N to 1 Mo (×2)", "bonded_on_the_clean_face": "N to 1 Mo (×2)", "bonds_to_the_slab_Å": {"N1–Mo(s)": [2.27], "N4–Mo(s)": [2.28]}, "own_bonds_Å": {"N1–H2": 1.03, "N1–H3": 1.03, "N1–N4": 1.48, "N4–H5": 1.03, "N4–H6": 1.03}, "bader_charge_e": 0.1, "bader_charges_e": {"N1": -0.74, "H2": 0.39, "H3": 0.4, "N4": -0.74, "H5": 0.4, "H6": 0.39}, "work_function_eV": {"the_layer_alone": 4.43, "with_it": 3.9}, "wavenumbers_cm-1": "124 157 206 326 390 457 535 881 1090 1107 1123 1340 1517 1538 3219 3281 3294 3364", "to_the_nearest_spectators_Å": ["H5–Br(l) 2.49", "H6–Br(l) 2.56", "H6–Br(l) 2.99"], "structure_Å": "N1 0.00 0.00 2.15; H2 -0.88 0.08 2.67; H3 0.72 0.55 2.63; N4 0.44 -1.41 2.11; H5 -0.27 -2.00 2.58; H6 1.33 -1.48 2.64; Mo(s) -0.24 0.60 -0.02; Mo(s) 0.70 -1.94 -0.08; Br(l) -2.13 -3.58 2.12; Br(l) 3.40 -0.05 2.17; Br(l) 3.12 -3.81 2.10"}, "run_times": ["a search for a fragment's layers with the learned potential PET-MAD (78 atoms): 1,186 s on 16 vCPUs (AMD EPYC).", "anneals by molecular dynamics, and relaxations with a learned potential, and not DFT (70 atoms): 137 s on one shared H100.", "relaxations with a learned potential, and not DFT, 2 runs (70 to 76 atoms): 1 s each on one shared H100.", "rev-vdW-DF2 relaxation of a slab in our DFT code, 10 runs (70 to 76 atoms): 35 to 101 s each on 16 vCPUs (AMD EPYC, Intel Xeon).", "rev-vdW-DF2 single point on a slab in our DFT code, with a search for lower electronic states, 3 runs (70 to 76 atoms): 38 to 405 s each on 16 vCPUs (AMD EPYC, Intel Xeon).", "a search for a fragment's poses with the learned potential PET-MAD (70 atoms): 176 s on 16 vCPUs (AMD EPYC).", "a search for a fragment's poses among spectators with the learned potential PET-MAD (76 atoms): 154 s on 16 vCPUs (AMD EPYC).", "r²SCAN+rVV10 single point on a slab in our DFT code, with a search for lower electronic states, 2 runs (70 to 76 atoms): 92 to 242 s each on 16 vCPUs (AMD EPYC, Intel Xeon).", "optB88-vdW single point on a slab in our DFT code, with a search for lower electronic states, 2 runs (70 to 76 atoms): 28 to 105 s each on 16 vCPUs (AMD EPYC, Intel Xeon).", "RPBE single point on a slab in our DFT code, with a search for lower electronic states, 2 runs (70 to 76 atoms): 28 to 41 s each on 16 vCPUs (AMD EPYC).", "rev-vdW-DF2 force constants of an adsorbate by finite differences in our DFT code (76 atoms): 933 s on 16 vCPUs (Intel Xeon)."]}